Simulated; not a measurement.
{"formula": "Ag2TeO3", "space_group": "P2_1/c", "property": "surface energy and band edges", "of": {"face": "(0 1 1)", "termination": "O, with Te at 0.12 Å, O at 0.27 Å and Ag at 0.70 Å beneath it as cut"}, "method": {"name": "r²SCAN on a slab", "program": "dft"}, "notes": ["The cut parts a slightly buckled plane of atoms, and a face that ends in the whole plane can have very different values.", "The slab is bare and stoichiometric. A learned potential (PET-OMat) chose its cut and starting positions, from which r²SCAN relaxed it.", "The values leave out spin–orbit coupling.", "The remaining notes are on the crystal's structure and ground state.", "r²SCAN puts Cu's and Ag's filled d levels too high, so such a compound's gap is typically 0.8 to 1.5 eV too narrow, and can close."], "caution": "Some of these results are doubtful; see the notes after them.", "values": {"surface_energy_J_per_m2": null, "ionisation_energy_eV": null, "electron_affinity_eV": null}, "structure": {"cell": {"a": 4.912, "b": 10.467, "c": 7.149, "beta": 93.43}, "sites": [["Ag", "4e", 0.2635, 0.0737, 0.3861], ["Ag", "4e", 0.2625, 0.7521, 0.8867], ["Te", "4e", 0.2427, 0.0978, 0.8642], ["O", "4e", 0.1409, 0.611, 0.6277], ["O", "4e", 0.2424, 0.531, 0.1799], ["O", "4e", 0.2753, 0.2377, 0.6997]], "relaxed_in": "r²SCAN", "starting_structure": "a measured one from the Crystallography Open Database", "slab": {"atoms": 48, "thickness_A": 11.8, "surface_cell": {"a": 4.91, "b": 12.68, "gamma": 91.9}}}, "ground_state": {"method": "r²SCAN", "program": "dft", "energy_above_hull_meV_per_atom": 32, "magnetic_order": "none"}, "notes_on_the_results": {"notes": ["More than 3.5 Å below the face, neighbouring atoms move 0.6 Å against each other as the slab relaxes, so it may no longer be a piece of this crystal. So its figures are unreliable, and none is given as a value.", "The cut breaks 6.4 Ag–O (2.35 to 2.38 Å) bonds per nm², besides 3.2 Ag–O (2.71 Å) contacts, for the two new faces together."], "on_the_method": {"known_error": "None applies, since it gives no value."}}, "run_times": {"this_property": ["The learned potential PET-OMat, first guess at the structure, which DFT may not use (24 atoms): 12 s on 4 vCPUs (AMD EPYC).", "The learned potential PET-OMat, screening and relaxations of candidate slabs, 3 runs (at most 128 atoms): from 3.6 min (1 face) to 16 min (16 faces) on 16 vCPUs, summing to 24 min.", "r²SCAN relaxation in a fixed cell (72 atoms, 6 k-points, cell with vacuum, 10 steps): 52 s on 16 vCPUs (AMD EPYC).", "r²SCAN single point, 4 runs: from 21 s (24 atoms, 30 k-points) to 2.4 min (72 atoms, 6 k-points, cell with vacuum) on 4 vCPUs (Intel Xeon), summing to 3.6 min.", "r²SCAN relaxation in a fixed cell, 6 runs (cell with vacuum): from 51 s (48 atoms, 8 k-points, 8 steps) to 3.8 min (72 atoms, 8 k-points, 16 steps) on 16 vCPUs, summing to 13 min.", "r²SCAN single point, 8 runs (cell with vacuum): from 12 s (48 atoms, 6 k-points) to 77 s (120 atoms, 6 k-points) on 16 vCPUs, summing to 4.2 min.", "r²SCAN single point (48 atoms, 3 k-points, cell with vacuum): 42 s on 4 vCPUs (Intel Xeon).", "r²SCAN single point with band energies, 3 runs (cell with vacuum): from 2.4 min (72 atoms, 10 k-points, bands at 22 k-points) to 2.6 min (120 atoms, 6 k-points, bands at 14 k-points) on 16 vCPUs (Intel Xeon), summing to 7.6 min.", "r²SCAN single point with band energies, 2 runs (24 atoms, bands at 1 k-point): 27 s (24 k-points) and 36 s (45 k-points) on 4 vCPUs (Intel Xeon).", "HSE06 single point with band energies (24 atoms, 45 k-points, bands at 1 k-point): 70 s on 16 vCPUs (AMD EPYC).", "HSE06 single point, 3 runs (cell with vacuum): from 55 s (48 atoms, 6 k-points) to 3.5 min (72 atoms, 4 k-points) on 16 vCPUs, summing to 5.8 min.", "Together these used 15 vCPU-hours.", "These runs were for 4 cuts of its faces together."]}}